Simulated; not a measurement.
{"formula": "Ge(BF4)2", "space_group": "C2/m", "property": "electric field gradients and quadrupole couplings", "method": {"name": "r²SCAN+rVV10", "program": "dft", "known_error": "In our tests on 74 crystals, 83 quadrupole couplings of various elements lay typically 10% from the measured ones, and within 25% four times in five, though small ones can be far off."}, "notes": ["The gradients are for atoms at rest. Vzz is the tensor's principal value of largest size. A coupling is the size of eQVzz/h, for the isotope's tabulated quadrupole moment Q (Stone, IAEA, INDC(NDS)-0833, 2021). A site's number counts its element's sites in the structure's order.", "The remaining notes are on the crystal's structure and ground state.", "The gap of a halide in r²SCAN+rVV10 is typically 25 to 35% too narrow, by our tests."], "caution": "The crystal's structure or ground state is in some doubt; see the notes after the results.", "structure": {"cell": {"a": 9.254, "b": 5.004, "c": 5.554, "beta": 110.54}, "sites": [["Ge", "2a", 0, 0, 0], ["B", "4i", 0.2027, 0, 0.69], ["F", "4i", 0.163, 0, 0.4203], ["F", "4i", 0.3619, 0, 0.8052], ["F", "8j", 0.137, 0.2237, 0.7658]], "relaxed_in": "r²SCAN+rVV10", "starting_structure": "a calculated one from the Alexandria database"}, "values": {"sites": {"Ge": {"Vzz_1e21_V_per_m2": -4.98, "asymmetry": 0.17, "isotope": "73Ge", "quadrupole_coupling_size_MHz": 23.6, "highest_NQR_line_MHz": 3.93}, "B": {"Vzz_1e21_V_per_m2": -0.3, "asymmetry": 0.36, "Vzz_axis": "towards a neighbouring F", "isotope": "11B", "quadrupole_coupling_size_MHz": 0.296, "highest_NQR_line_MHz": 0.151}, "F1": {"Vzz_1e21_V_per_m2": 17.1, "asymmetry": 0.01}, "F2": {"Vzz_1e21_V_per_m2": 14.4, "asymmetry": 0.32}, "F3": {"Vzz_1e21_V_per_m2": 13.1, "asymmetry": 0.4}}}, "ground_state": {"method": "r²SCAN+rVV10", "program": "dft", "energy_above_hull_meV_per_atom": 40, "magnetic_order": "none"}, "notes_on_the_results": {"notes": ["By Löwdin's projections, B's p orbital along the axis of Vzz holds 0.52 electrons, and the two across it 0.51 each on average. These counts move charge from anions to cations, so they compare only between sites with like neighbours, and to about 0.03 electron. In our tests an imbalance of under 0.2 electron followed the gradient poorly.", "The remaining notes are on the crystal's structure and ground state.", "The crystal's relaxation moved far from the starting structure.", "Another structure of this formula, one built by analogy with a form of SnB₂F₈, in space group C2, whose strongest bonds, judged by their lengths, form layers, lies 39 meV per atom below the crystal."]}, "run_times": {"this_property": ["r²SCAN+rVV10 single point with electric field gradients (11 atoms, 360 k-points): 5 s on 16 vCPUs (AMD EPYC).", "r²SCAN+rVV10 single point (11 atoms, 360 k-points): 6 s on 16 vCPUs (AMD EPYC).", "Together these used 2.9 vCPU-minutes."]}}